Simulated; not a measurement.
{"formula": "Pt3Zn2Ga", "space_group": "Cmmm", "property": "electric field gradients and quadrupole couplings", "method": {"name": "r²SCAN", "program": "dft", "known_error": "These runs use's own PAW data, which differ from the ground state's."}, "notes": ["The gradients are for atoms at rest. Vzz is the tensor's principal value of largest size. A coupling is the size of eQVzz/h, for the isotope's tabulated quadrupole moment Q (Stone, IAEA, INDC(NDS)-0833, 2021). A site's number counts its element's sites in the structure's order.", "Spin–orbit coupling is left out, which can move the gradients at and beside Pt. In our tests it moved some heavy elements' by next to nothing, and Bi's in Bi₂Se₃ by over half."], "caution": "Some of these results are doubtful; see the notes after them.", "values": {"sites": {"Pt1": {"Vzz_1e21_V_per_m2": 15.8, "asymmetry": 0.25, "Vzz_axis": "along c"}, "Pt2": {"Vzz_1e21_V_per_m2": 16.5, "asymmetry": 0.14, "Vzz_axis": "along c"}, "Zn1": {"Vzz_1e21_V_per_m2": -2.52, "asymmetry": 0.87, "isotope": "67Zn", "quadrupole_coupling_size_MHz": 7.44, "highest_NQR_line_MHz": 2.01}, "Zn2": {"Vzz_1e21_V_per_m2": -3.26, "asymmetry": 0.49, "isotope": "67Zn", "quadrupole_coupling_size_MHz": 9.62, "highest_NQR_line_MHz": 2.77}, "Zn3": {"Vzz_1e21_V_per_m2": -2.02, "asymmetry": 0.5, "isotope": "67Zn", "quadrupole_coupling_size_MHz": 5.95, "highest_NQR_line_MHz": 1.71}, "Ga": {"Vzz_1e21_V_per_m2": -3.58, "asymmetry": 0.45, "isotope": "69Ga", "quadrupole_coupling_size_MHz": 14.8, "highest_NQR_line_MHz": 7.65}}}, "structure": {"cell": {"a": 4.009, "b": 12.049, "c": 7.121}, "sites": [["Pt", "4k", 0, 0, 0.2471], ["Pt", "8n", 0, 0.3325, 0.2576], ["Zn", "2b", 0.5, 0, 0], ["Zn", "2c", 0.5, 0, 0.5], ["Zn", "4i", 0, 0.1684, 0], ["Ga", "4j", 0, 0.1615, 0.5]], "relaxed_in": "r²SCAN", "starting_structure": "a calculated one from the Alexandria database"}, "ground_state": {"method": "r²SCAN", "program": "dft", "energy_above_hull_meV_per_atom": 30, "magnetic_order": "none"}, "notes_on_the_results": {"notes": ["By Löwdin's projections in the DFT code, Pt1's d orbitals hold 9.21 electrons, and dxy + dx²−y² − (dxz + dyz)/2 − dz² is −0.06, with z along the axis of Vzz; Pt2's d orbitals hold 9.18 electrons, and dxy + dx²−y² − (dxz + dyz)/2 − dz² is −0.06, with z along the axis of Vzz. These counts move charge from anions to cations, so they compare only between sites with like neighbours, and to about 0.03 electron. A positive imbalance makes Vzz more positive, but uneven p orbitals, which aren't counted, often outweigh it.", "The gradient at Pt1 and Pt2 is what is left of large parts that cancel.", "At Zn1, Zn2, Zn3 and Ga, a coarser mesh of k-points may change the gradient by up to a quarter, or by 0.04 × 10²¹ V/m² where it is small.", "We haven't compared a gradient at Pt1 and Pt2 with measurement, so the known error doesn't cover it.", "Where the asymmetry is near 1, Vzz's sign and axis say little."]}, "run_times": {"this_property": ["r²SCAN single point with electric field gradients (12 atoms, 1,120 k-points): 1.9 min on 4 vCPUs (Intel Xeon).", "r²SCAN single point with electric field gradients on a coarser k-mesh as a check (12 atoms, 480 k-points): 24 s on 4 vCPUs (Intel Xeon).", "r²SCAN single point (12 atoms, 480 k-points): 45 s on 4 vCPUs (AMD EPYC).", "Together these used 12 vCPU-minutes."]}}